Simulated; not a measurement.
{"formula": "Tl3DyTm2Se6", "space_group": "C2/m", "property": "band gap", "method": {"name": "HSE06, without phonons or spin–orbit coupling, but for the values that name the coupling", "program": "our DFT code", "known_error": "In our tests on six semiconductors with 4f electrons in the core, HSE06's gap was narrower than the measured one, mostly an edge of absorption, by 0.35 eV on average and by up to 0.6."}, "notes": ["HSE06's band edges were sought on its k-mesh, at points where the ground state's bands lie at or near their edges, and where its own levels pointed to a narrower gap. So a place that symmetry doesn't fix is usually taken from those bands, and is only rough.", "Real 4f levels can lie within the gap, and absorb light below it.", "Coordinates of k are in the reciprocal axes of the conventional cell.", "The remaining notes are on the crystal's structure and ground state.", "Dy and Tm are calculated as trivalent, with their 4f electrons held in the core, so those moments and levels are left out. Their PAW files are pslibrary's, regenerated with an added f projector that was set by agreement with VASP.", "Tm's empty 4f level may really lie below the conduction band, and narrow the gap.", "The ground state's values with spin–orbit coupling are our DFT code's without it, plus the changes that VASP finds in r²SCAN, since our DFT code can't add it with our PAW files that hold 4f electrons in the core."], "caution": "The crystal's structure or ground state is in some doubt; see the notes after the results.", "structure": {"cell": {"a": 7.087, "b": 12.276, "c": 8.054, "beta": 107.06}, "sites": [["Tl", "2a", 0, 0, 0], ["Tl", "4g", 0, 0.3344, 0], ["Dy", "2d", 0, 0.5, 0.5], ["Tm", "4h", 0, 0.1668, 0.5], ["Se", "4i", 0.231, 0, 0.703], ["Se", "8j", 0.2365, 0.3316, 0.704]], "relaxed_in": "r²SCAN+rVV10", "starting_structure": "a calculated one from the Alexandria database"}, "values": {"band_gap_eV": 1.62, "gap_type": "indirect", "valence_top_at": "zone-boundary point k = (0, 0, 0.5)", "conduction_bottom_at": "near k = (0.09, 1, −0.05)", "least_direct_gap_eV": 2.12, "least_direct_gap_at": "zone-boundary point k = (0, 0, 0.5)", "band_gap_with_spin_orbit_eV": 1.49, "least_direct_gap_with_spin_orbit_eV": 1.88}, "ground_state": {"method": "r²SCAN+rVV10", "program": "our DFT code", "energy_above_hull_meV_per_atom": 0, "band_gap_eV": 1.38, "band_gap_with_spin_orbit_eV": 1.25, "magnetic_order_without_4f_moments": "none"}, "notes_on_the_results": {"notes": ["The gap with spin–orbit coupling is HSE06's, less the 0.13 eV that the coupling takes from the gap in VASP's r²SCAN on this structure. That is only an estimate, and may be too wide, since VASP's band edges weren't searched for. The least direct gap with it is estimated in the same way. The coupling can't be added in our DFT code, since our PAW files with 4f electrons in the core are only scalar-relativistic.", "The remaining notes are on the crystal's structure and ground state.", "The ground state's band edges weren't searched for again with spin–orbit coupling, so its gap with that may be too wide."]}, "run_times": {"this_property": ["Our DFT code, HSE06 single point with band energies (12 atoms, 48 k-points, bands at 5 k-points): 2.6 min on 16 vCPUs (AMD EPYC)."]}}